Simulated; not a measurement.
{"formula": "ZnTe", "space_group": "F-43m", "property": "band gap under pressure", "method": {"name": "r²SCAN+rVV10, from cells of slightly less and more volume with the shape and atoms relaxed, at 0 K", "program": "dft", "known_error": "In our tests of r²SCAN on nine mostly stiff crystals without moments, the gap's dE/d ln V was on average 1.0 eV from the measured one and its dE/dP 7 meV per GPa, though a soft crystal's error per GPa can be many times that."}, "notes": ["The slopes leave out spin–orbit coupling, which can change them.", "The remaining notes are on the crystal's structure and ground state.", "The gap in r²SCAN+rVV10 is typically 20 to 30% too narrow, by our tests.", "With spin–orbit coupling a gap in r²SCAN+rVV10 is usually too narrow, so it needn't be nearer the real one than the gap without."], "structure": {"cell": {"a": 6.082}, "sites": [["Zn", "4a", 0, 0, 0], ["Te", "4c", 0.25, 0.25, 0.25]], "relaxed_in": "r²SCAN+rVV10", "starting_structure": "a calculated one from the Materials Project"}, "values": {"gap_slope_with_pressure_meV_per_GPa": 97.5, "gap_slope_with_log_volume_eV": -5.09, "least_direct_gap_slope_with_log_volume_eV": -5.09, "hydrostatic_bulk_modulus_GPa": 52.2}, "measured": ["The measured bulk modulus is 51 GPa (quoted by Toher et al., arXiv:1611.05714, 2016).", "Crystals usually soften as they warm, so a modulus that is measured at room temperature tends to lie below the true one at 0 K.", "Measured: bulk modulus 51 GPa.", "Measured: bulk modulus 50 GPa.", "Measured: bulk modulus 50.9 GPa.", "Measured: pressure slope of the gap 83 meV/GPa (zincblende, direct gap).", "Measured: pressure slope of the gap 83 meV/GPa."], "ground_state": {"method": "r²SCAN+rVV10", "program": "dft", "energy_above_hull_meV_per_atom": 0, "band_gap_eV": 1.83, "band_gap_with_spin_orbit_eV": 1.56, "magnetic_order": "none"}, "notes_on_the_results": {"notes": ["With 2% less and more volume (steps of 0.02 in ln V), and the shape and atoms relaxed, the pressure changes by +1.09 and −1.00 GPa, which is a bulk modulus of 52.2 GPa.", "The r²SCAN+rVV10 gap changes by +103 meV when squeezed and by −101 meV when stretched, so dE/d ln V is −5.09 eV and dE/dP is 97.5 meV per GPa.", "The gap stays direct, so the least direct gap has nearly the same slope.", "The remaining notes are on the crystal's structure and ground state.", "The crystal's relaxation began in space group P3_1 with 6 atoms in the primitive cell, and ended within 0.03 Å of the higher symmetry of space group F-43m."]}, "run_times": {"this_property": ["r²SCAN+rVV10 relaxation in a fixed cell, 3 runs (2 atoms, 9×9×9 k-mesh, 1 step): 6 s each on 4 vCPUs (AMD EPYC), summing to 18 s.", "r²SCAN+rVV10 single point with band energies, 3 runs (2 atoms, 6×6×6 k-mesh, bands at 32 k-points): 4 s each on 4 vCPUs (AMD EPYC), summing to 12 s.", "Together these used 2.0 vCPU-minutes."]}}